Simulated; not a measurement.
{"formula": "Fr2WF6", "space_group": "I4/mmm", "property": "orbital make-up of the electronic states", "method": {"name": "r²SCAN+U (U = 3 eV on W), with Löwdin's projections of the states", "program": "our DFT code", "known_error": "In our tests on eleven compounds of Cr to Ni, VASP's U, which acts on other orbitals than our DFT code's, gave the d states 1 to 9 points more of the valence edge, in one made the lowest empty state another band's, and moved the d states' centre up by up to 0.4 eV and the anion's p down by up to 0.6 in the five where those were compared, while another choice of orbitals often changes a share by 10 to 60% of itself."}, "notes": ["Our DFT code projects the states on free atoms' orbitals, made orthogonal by Löwdin's method, and our own script averages over energy, so counts and shares are approximate.", "A shell's centre is the mean energy of the middle 80% of its filled states, over all its element's atoms, and its marks are the means around their 10% and 90% points. Its count includes its share of the bonds, so a formally empty shell has one too.", "What a shell has below the lowest energy that is counted, as in the 2s bands of N, O and F, is left out, so its count can be short.", "Energies are from the valence-band top, and states are counted down to −12 eV. A shell may have gaps between its marks, so its centre is a mean and needn't be a level. Weight in a distant band can pull a mark far out, and the centre too.", "The U lowers the filled states of the shell that it acts on and raises the empty ones, so these figures depend on its size.", "The shares of the highest filled and the lowest empty state are means over any states that are degenerate with them. Those within 0.3 eV can differ, since a flatter band nearby can outweigh that state.", "The rest of the states lies in shells that aren't named, such as most elements' outer s, or in no orbital, as between the atoms. Most metals' empty p shells aren't projected on, so their neighbours' counts and shares take in part of that weight.", "These states are calculated without spin–orbit coupling, which would split W 5d.", "The remaining notes are on the crystal's structure and ground state.", "Nearly all the compounds of Fr from which the hull is built are copies of like elements' compounds, so a missing competing phase is likelier than usual.", "The gap in r²SCAN+U may be too narrow, but a U on Mo or W can also open a gap in a crystal that is really a metal.", "The magnetic orders were compared without spin–orbit coupling, which is strong on W, and can change which is lowest.", "r²SCAN+U can choose the wrong magnetic order, or give one to a crystal that really has none.", "With a U, an order of the d orbitals can distort a crystal far more than it really does."], "caution": "The crystal's structure or ground state is in some doubt; see the notes after the results.", "structure": {"cell": {"a": 6.45, "c": 9.752}, "sites": [["Fr", "4d", 0, 0.5, 0.25], ["W", "2a", 0, 0, 0], ["F", "4e", 0, 0, 0.2082], ["F", "8h", 0.2144, 0.2144, 0]], "relaxed_in": "r²SCAN+U (U = 3 eV on W)", "starting_structure": "a guess, made by putting other elements into another crystal's structure, with its cell estimated from like compounds, by learned potentials and a fit to DFT's volumes"}, "values": {"filled_shells": {"W 5d": {"electrons_per_atom": 3.3, "centre_eV": -3.99, "lower_mark_eV": -7.1, "upper_mark_eV": 0.0}, "F 2p": {"electrons_per_atom": 5.6, "centre_eV": -4.81, "lower_mark_eV": -6.7, "upper_mark_eV": -3.8}}, "shares_within_0.3_eV_of_the_valence_band_top_percent": {"W 5d": 62, "F 2p": 35, "the rest": 3}, "shares_within_0.3_eV_of_the_conduction_band_bottom_percent": {"W 5d": 77, "F 2p": 19, "the rest": 3}, "shares_of_the_highest_filled_state_percent": {"W 5d": 63, "F 2p": 36, "the rest": 2}, "shares_of_the_lowest_empty_state_percent": {"W 5d": 77, "F 2p": 17, "the rest": 6}, "other_spins_edge_below_the_valence_band_top_eV": 3.58, "other_spins_edge_above_the_conduction_band_bottom_eV": 1.01, "top_and_bottom_have_opposite_spins": false}, "ground_state": {"method": "r²SCAN+U", "program": "our DFT code", "energy_above_hull_meV_per_atom": 0, "magnetic_order": "ferromagnetic", "kind_of_order_is_decided_in_this_method": false}, "notes_on_the_results": {"notes": ["The remaining notes are on the crystal's structure and ground state.", "The crystal's relaxation began in space group Fm-3m with 9 atoms in the primitive cell, and didn't keep that symmetry.", "The lowest calculated mixture of competing phases rests on the fitted energy of W, with which that metal's compounds are usually off by 0.1 eV for each of its atoms, and seldom by over 0.3. Alloys and other metal-rich compounds of W are left out in r²SCAN+U, and one of them might lower the mixture.", "The magnetic order is undecided, since the lowest states are too close to rank with confidence.", "The electrons with a U may settle in several states, and this is the lowest that a search found in this cell."]}, "run_times": {"this_property": ["Our DFT code, r²SCAN+U single point with density of states (9 atoms, 5×5×5 k-mesh, 1,584-point k-mesh for the density of states, spin-polarised): 1.8 min on 16 vCPUs (Intel Xeon)."]}}